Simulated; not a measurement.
{"formula": "Ca2SiO4", "space_group": "Pnma", "property": "effective masses", "method": {"name": "r²SCAN without spin–orbit coupling or phonons, as the bare bands' conductivity masses, averaged over each edge's carriers at 300 K", "program": "The DFT code and BoltzTraP2 26.3.1", "known_error": "We have no test on bands as narrow as its holes', whose masses depend strongly on the functional, and whose real carriers often hop as small polarons, while in our tests the electrons' masses of 12 semiconductors were 8% off HSE06's."}, "notes": ["A carrier's mass is the harmonic mean over directions.", "The distance to the next band is the least at one k-point, among the states within 0.1 eV of the edge.", "The remaining notes are on the crystal's structure and ground state.", "A crystal with this formula and space group has been made, but this one began from another, predicted structure, and needn't have the same arrangement of atoms.", "The gap in r²SCAN is typically 20 to 30% too narrow, by our tests."], "caution": "The crystal's structure or ground state is in some doubt; see the notes after the results.", "structure": {"cell": {"a": 9.698, "b": 7.015, "c": 5.345}, "sites": [["Ca", "4a", 0, 0, 0], ["Ca", "4c", 0.151, 0.25, 0.4904], ["Si", "4c", 0.3211, 0.25, 0.9917], ["O", "4c", 0.1527, 0.25, 0.9492], ["O", "4c", 0.3653, 0.25, 0.2892], ["O", "8d", 0.1181, 0.5609, 0.356]], "relaxed_in": "r²SCAN", "starting_structure": "a calculated one from the Materials Project"}, "values": {"electron_mass_mₑ": 0.46, "electron_masses_by_direction_mₑ": {"along a": 0.44, "along c": 0.46, "along b": 0.5}, "electron_density_of_states_mass_mₑ": 0.46, "effective_density_of_conduction_states_at_300_K_per_cm3": 7.8e+18, "conduction_bottom_at": "Γ", "distance_to_the_next_conduction_band_eV": 0.67, "hole_mass_mₑ": 3.2, "hole_masses_by_direction_mₑ": {"along a": 2.1, "along b": 2.3, "along c": 27}, "hole_density_of_states_mass_mₑ": 4.4, "effective_density_of_valence_states_at_300_K_per_cm3": 2.3e+20, "valence_top_at": "Γ", "distance_to_the_next_valence_band_eV": 0.0}, "ground_state": {"method": "r²SCAN", "program": "dft", "energy_above_hull_meV_per_atom": 40, "magnetic_order": "none"}, "notes_on_the_results": {"notes": ["The remaining notes are on the crystal's structure and ground state.", "The crystal lies 40 meV per atom above another structure of this formula, a measured one (COD 9014595) in space group Pnma too but with its atoms arranged differently."]}, "run_times": {"this_property": ["r²SCAN single point with band energies, 6 runs (28 atoms, 36 k-points): from 10 s (bands at 25 k-points) to 40 s (bands at 320 k-points) on 16 vCPUs (AMD EPYC), summing to 2.5 min.", "BoltzTraP2, band interpolation and Boltzmann transport (28 atoms, 7 bands, 375 irreducible k-points): 15 s on 4 vCPUs (AMD EPYC).", "Together these used 42 vCPU-minutes."]}}